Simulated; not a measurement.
{"material": "amorphous Sc₂Ti₂O₇ on GaN", "family": "amorphous insulators on GaN and silicon carbide", "design": {"channel": "GaN", "host": "Ti", "guest": "Sc", "share": 0.5, "nitrogen": 0}, "what": "one cell of amorphous Sc₂Ti₂O₇", "formula": "Sc20Ti20O70", "method": "Quenched from the melt with the learned potential PET-MAD, which also gave the vibrations, and relaxed with its cell in r²SCAN (our DFT code). The gap with vibrations is from one snapshot, so its difference from the gap at rest is noisy. A gap is at Γ. It passes over one filled level for every 20 anions, and up to as many empty ones that are spread over fewer than ten atoms. The optical permittivity is from r²SCAN in VASP.", "check_against_measurements": {"summary": "Barriers for holes were compared with 18 photoemission values from three groups, mostly of simple oxides on GaN. A change of insulator within one group's values was 0.63 eV off, against 1.03 eV for predicting no change, but among the metal oxides alone it was hardly better than predicting no change. Barriers for electrons failed the same check (1.6 eV off, no better than no change), and oxynitrides, the interface's own dipole and the other properties are unchecked.", "properties": {"barrier for holes": {"bar": "missed, with an error in a change of 0.63 eV, where 0.5 was allowed and predicting no change gives 1.03", "least_change_taken_as_resolved": "0.65 eV"}}, "failed": {"barrier for electrons": "an error in a change of 1.63 eV, against a bar of 0.50 and 1.60 for predicting no change"}}, "known_limit": "Against 12 measured cases on GaN and SiC, ten of this method's conduction edges were within about 0.8 eV, as often high as low. MgO's was about 3 eV too low, and that of an oxide of Al and Ti 1.5 eV too high. So a change in the barrier for electrons between insulators was no better than predicting none.", "caveats": ["By our own rule, a cell is partly crystallised if its cations' strongest Bragg peak is over half a perfect crystal's. Glassy ones have 0.15 to 0.4 of it, and some lie between.", "The hybrid's gaps of these glasses can miss those of real films by about 2 eV either way. Silica's is 9.9 eV against a measured 8.9 (Afanas'ev and Stesmans, 2000), and MgO's barriers on GaN are 2.3 eV for holes and 0.1 for electrons, against a measured 1.2 and 2.8 (Supardan and colleagues, 2019)."], "quench_ps": 14.7, "partly_crystallised": false, "density_g_cm3": 3.711, "optical_permittivity_zz": 4.599, "gap_ev": {"r2scan": 3.577, "hse06": 4.761, "dielectric_dependent_pbe0": 5.212, "dielectric_dependent_pbe0_with_vibrations": 4.944}, "cations": {"Sc": {"anions_around": 6.2, "median_bond_angstrom": 2.133}, "Ti": {"anions_around": 5.5, "median_bond_angstrom": 1.93}}, "largest_force_left_ev_angstrom": 0.049, "structure_from_learned_potential": {"lattice_angstrom": [[11.155, 0.0, 0.0], [0.0, 11.155, 0.0], [0.0, 0.0, 11.155]], "sites_fractional": [["O", 0.5422, 0.6871, 0.0464], ["Sc", 0.2266, 0.2521, 0.9998], ["O", 0.8471, 0.3669, 0.4741], ["O", 0.23, 0.6227, 0.302], ["Sc", 0.7094, 0.053, 0.0345], ["O", 0.2065, 0.8887, 0.7064], ["Sc", 0.8684, 0.6176, 0.2146], ["O", 0.4941, 0.6992, 0.4024], ["O", 0.9958, 0.7623, 0.8372], ["Ti", 0.3376, 0.2839, 0.7383], ["O", 0.8786, 0.9424, 0.266], ["Ti", 0.6616, 0.6246, 0.3882], ["O", 0.9284, 0.9125, 0.5224], ["Ti", 0.4092, 0.9975, 0.2756], ["O", 0.6986, 0.8079, 0.4486], ["O", 0.4901, 0.7548, 0.6784], ["O", 0.7035, 0.538, 0.861], ["Ti", 0.3376, 0.7325, 0.3706], ["Sc", 0.2914, 0.0046, 0.566], ["O", 0.7609, 0.2463, 0.784], ["O", 0.1177, 0.272, 0.4122], ["Sc", 0.697, 0.9118, 0.284], ["Sc", 0.6871, 0.353, 0.9141], ["O", 0.4088, 0.9013, 0.9037], ["Ti", 0.6805, 0.7643, 0.0559], ["O", 0.7832, 0.6089, 0.5043], ["O", 0.5065, 0.2976, 0.7366], ["O", 0.2912, 0.3956, 0.8793], ["Sc", 0.9634, 0.3072, 0.0795], ["Ti", 0.9777, 0.3635, 0.3765], ["O", 0.1748, 0.3444, 0.6919], ["O", 0.0604, 0.0375, 0.8713], ["Ti", 0.876, 0.1225, 0.2581], ["O", 0.8722, 0.2957, 0.2479], ["O", 0.8862, 0.1379, 0.0131], ["Ti", 0.0081, 0.8407, 0.2521], ["O", 0.0134, 0.8895, 0.0782], ["Ti", 0.5878, 0.6315, 0.7956], ["O", 0.3049, 0.1599, 0.8437], ["Ti", 0.513, 0.8956, 0.7831], ["O", 0.0015, 0.6908, 0.5909], ["Sc", 0.8949, 0.4967, 0.5955], ["Ti", 0.5092, 0.2548, 0.1174], ["O", 0.2101, 0.8035, 0.9688], ["O", 0.5759, 0.4867, 0.4361], ["O", 0.4466, 0.101, 0.1581], ["O", 0.0635, 0.568, 0.9743], ["Ti", 0.7806, 0.9023, 0.8057], ["Ti", 0.402, 0.4754, 0.9836], ["O", 0.5745, 0.3013, 0.249], ["O", 0.6209, 0.2028, 0.9999], ["O", 0.0479, 0.694, 0.1581], ["O", 0.616, 0.2818, 0.5321], ["Sc", 0.9336, 0.1792, 0.8182], ["O", 0.4395, 0.5811, 0.8416], ["O", 0.3027, 0.1868, 0.6061], ["O", 0.0432, 0.4696, 0.5036], ["O", 0.0058, 0.4973, 0.2781], ["O", 0.3555, 0.875, 0.4579], ["O", 0.9486, 0.4853, 0.7636], ["O", 0.3644, 0.8362, 0.2191], ["O", 0.1297, 0.9051, 0.3223], ["O", 0.5493, 0.4199, 0.0136], ["Sc", 0.1273, 0.0882, 0.35], ["O", 0.5458, 0.9734, 0.364], ["O", 0.7223, 0.0928, 0.2136], ["Sc", 0.5302, 0.8594, 0.5108], ["Ti", 0.1025, 0.755, 0.7104], ["Sc", 0.1162, 0.4544, 0.8247], ["O", 0.9819, 0.207, 0.6434], ["O", 0.9452, 0.7224, 0.3582], ["O", 0.3163, 0.5881, 0.0692], ["O", 0.1897, 0.6235, 0.7523], ["O", 0.3042, 0.0808, 0.3669], ["O", 0.7407, 0.5166, 0.2901], ["Sc", 0.8753, 0.5571, 0.9131], ["Ti", 0.0364, 0.0426, 0.0312], ["Sc", 0.2399, 0.9872, 0.876], ["Ti", 0.5326, 0.4153, 0.5885], ["O", 0.6227, 0.9087, 0.1125], ["O", 0.2017, 0.0716, 0.0415], ["O", 0.0316, 0.1277, 0.1892], ["O", 0.4727, 0.9869, 0.6445], ["O", 0.1253, 0.0667, 0.5336], ["O", 0.8311, 0.6739, 0.043], ["O", 0.8388, 0.4062, 0.0018], ["O", 0.8763, 0.0175, 0.741], ["O", 0.7392, 0.0739, 0.557], ["Sc", 0.6873, 0.3539, 0.3711], ["Sc", 0.3792, 0.7646, 0.0516], ["Sc", 0.3475, 0.6188, 0.6615], ["Ti", 0.8475, 0.7732, 0.5344], ["O", 0.604, 0.5409, 0.6585], ["O", 0.7874, 0.7845, 0.6841], ["O", 0.6431, 0.0071, 0.8059], ["O", 0.3744, 0.4486, 0.613], ["O", 0.2508, 0.6799, 0.5186], ["O", 0.9301, 0.1313, 0.4086], ["Sc", 0.6379, 0.1653, 0.6772], ["Sc", 0.1537, 0.535, 0.1537], ["O", 0.633, 0.7858, 0.8574], ["O", 0.7135, 0.732, 0.2319], ["Sc", 0.0943, 0.6216, 0.4305], ["Ti", 0.8956, 0.0651, 0.568], ["Ti", 0.1345, 0.2333, 0.5747], ["Ti", 0.0645, 0.7452, 0.9923], ["O", 0.0567, 0.2883, 0.9126], ["O", 0.7982, 0.9017, 0.9651], ["O", 0.1286, 0.3613, 0.1203], ["O", 0.3624, 0.3318, 0.0858]]}, "structure_after_r2scan": {"lattice_angstrom": [[10.952, -0.423, -0.1], [-0.423, 10.841, 0.287], [-0.1, 0.287, 11.243]], "sites_fractional": [["O", 0.5391, 0.6535, 0.0479], ["Sc", 0.2393, 0.2653, 0.0321], ["O", 0.8163, 0.3404, 0.4711], ["O", 0.223, 0.6291, 0.3147], ["Sc", 0.7016, 0.0433, 0.0043], ["O", 0.2167, 0.9, 0.7147], ["Sc", 0.8579, 0.6019, 0.2194], ["O", 0.4918, 0.7036, 0.4087], ["O", 0.9971, 0.7521, 0.843], ["Ti", 0.337, 0.2889, 0.7663], ["O", 0.872, 0.9463, 0.2919], ["Ti", 0.6384, 0.6083, 0.4427], ["O", 0.9206, 0.9154, 0.5334], ["Ti", 0.4085, 0.0101, 0.28], ["O", 0.7039, 0.7874, 0.4453], ["O", 0.4996, 0.7732, 0.6656], ["O", 0.7258, 0.5282, 0.7951], ["Ti", 0.3378, 0.7423, 0.3818], ["Sc", 0.2972, 0.0136, 0.5697], ["O", 0.7721, 0.2696, 0.7366], ["O", 0.1291, 0.2889, 0.4167], ["Sc", 0.6892, 0.9, 0.2596], ["Sc", 0.6801, 0.3464, 0.8764], ["O", 0.4111, 0.8982, 0.9036], ["Ti", 0.689, 0.7469, 0.041], ["O", 0.7835, 0.5839, 0.5431], ["O", 0.517, 0.3106, 0.7376], ["O", 0.3091, 0.4072, 0.893], ["Sc", 0.9621, 0.3141, 0.0749], ["Ti", 0.9657, 0.3504, 0.3937], ["O", 0.166, 0.3156, 0.7291], ["O", 0.0691, 0.0438, 0.8669], ["Ti", 0.8669, 0.1279, 0.2555], ["O", 0.8669, 0.3013, 0.2398], ["O", 0.8805, 0.1381, 0.9796], ["Ti", 0.9929, 0.8454, 0.2593], ["O", 0.9976, 0.8939, 0.0837], ["Ti", 0.6159, 0.6415, 0.7539], ["O", 0.3296, 0.1666, 0.8782], ["Ti", 0.5132, 0.8966, 0.7832], ["O", 0.0167, 0.7046, 0.597], ["Sc", 0.8619, 0.4277, 0.6255], ["Ti", 0.5238, 0.2597, 0.0965], ["O", 0.2072, 0.8168, 0.9931], ["O", 0.5279, 0.4618, 0.4221], ["O", 0.4366, 0.1061, 0.1466], ["O", 0.0617, 0.5645, 0.9876], ["Ti", 0.7853, 0.8947, 0.7994], ["Ti", 0.4348, 0.5052, 0.9929], ["O", 0.6102, 0.2841, 0.2231], ["O", 0.6121, 0.1926, 0.9715], ["O", 0.0327, 0.693, 0.1681], ["O", 0.5743, 0.2615, 0.5224], ["Sc", 0.9553, 0.1997, 0.8063], ["O", 0.4733, 0.581, 0.8251], ["O", 0.3106, 0.1932, 0.6256], ["O", 0.0196, 0.4524, 0.5245], ["O", 0.0003, 0.4946, 0.2982], ["O", 0.3708, 0.8953, 0.4601], ["O", 0.9701, 0.462, 0.768], ["O", 0.366, 0.8458, 0.2275], ["O", 0.1222, 0.9196, 0.3205], ["O", 0.5719, 0.4182, 0.9942], ["Sc", 0.1309, 0.1077, 0.3492], ["O", 0.5613, 0.9856, 0.3486], ["O", 0.7276, 0.0735, 0.1776], ["Sc", 0.5561, 0.8931, 0.5099], ["Ti", 0.1139, 0.7562, 0.7218], ["Sc", 0.135, 0.4598, 0.8435], ["O", 0.9794, 0.2136, 0.6245], ["O", 0.939, 0.7151, 0.3745], ["O", 0.3171, 0.601, 0.0686], ["O", 0.2092, 0.629, 0.7632], ["O", 0.31, 0.1025, 0.3639], ["O", 0.7186, 0.5349, 0.3245], ["Sc", 0.8868, 0.555, 0.8946], ["Ti", 0.0273, 0.0523, 0.0221], ["Sc", 0.2445, 0.9939, 0.8973], ["Ti", 0.4943, 0.3981, 0.5771], ["O", 0.599, 0.8848, 0.0885], ["O", 0.1939, 0.0766, 0.0552], ["O", 0.0145, 0.1374, 0.1791], ["O", 0.4804, 0.0087, 0.6504], ["O", 0.1311, 0.0761, 0.5307], ["O", 0.8174, 0.6389, 0.0319], ["O", 0.8362, 0.3913, 0.9728], ["O", 0.8771, 0.0274, 0.7371], ["O", 0.7138, 0.0456, 0.5554], ["Sc", 0.6597, 0.3497, 0.3722], ["Sc", 0.4021, 0.779, 0.0645], ["Sc", 0.3614, 0.6198, 0.6592], ["Ti", 0.8567, 0.7538, 0.5349], ["O", 0.5606, 0.5616, 0.6087], ["O", 0.7721, 0.7711, 0.6868], ["O", 0.6527, 0.0075, 0.8095], ["O", 0.3446, 0.4379, 0.6195], ["O", 0.2542, 0.6831, 0.5264], ["O", 0.9289, 0.1472, 0.4082], ["Sc", 0.6235, 0.1589, 0.6643], ["Sc", 0.1594, 0.5437, 0.1643], ["O", 0.6284, 0.7784, 0.8562], ["O", 0.7523, 0.7486, 0.198], ["Sc", 0.0853, 0.6113, 0.4442], ["Ti", 0.8805, 0.0652, 0.5637], ["Ti", 0.1467, 0.2412, 0.578], ["Ti", 0.056, 0.752, 0.0072], ["O", 0.0733, 0.284, 0.9367], ["O", 0.8011, 0.8872, 0.9591], ["O", 0.137, 0.3654, 0.1388], ["O", 0.3877, 0.3574, 0.1026]]}, "run_times": ["r²SCAN and HSE06 on the channel's crystal in our DFT code (4 atoms): 11 s on 16 vCPUs (Intel Xeon).", "melt, quench and vibrations of the glass with PET-MAD, 6 runs (110 atoms): 2,311 to 3,301 s each on 4 vCPUs (AMD EPYC).", "r²SCAN relaxation of the glass in our DFT code, 6 runs (110 atoms): 186 to 826 s each on 16 vCPUs (AMD EPYC, Intel Xeon).", "levels of the glass in our DFT code, once with HSE06 and twice with dielectric-dependent PBE0, 6 runs (110 atoms): 238 to 871 s each on 16 vCPUs (AMD EPYC, Intel Xeon).", "melt and quench of the insulator on the channel with PET-MAD, 10 runs (287 atoms): 750 to 1,687 s each on 16 vCPUs (AMD EPYC, Intel Xeon).", "r²SCAN relaxation of the stack in our DFT code, 10 runs (377 atoms): 358 to 1,179 s each on 16 vCPUs (AMD EPYC, Intel Xeon)."]}